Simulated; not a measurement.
{"formula": "Zr3CoSn2", "space_group": "Pnma", "property": "magnetic ground state among collinear orders", "method": {"name": "r²SCAN", "program": "dft", "known_error": "On metals of V to Ni other than oxides and halides in our tests, it told rightly whether a magnet has a net moment or is an antiferromagnet in 82 of 96, made strong magnets' net moments 14% too large on average, and gave moments to 13 of 22 that have no magnetic order. Its competing phases and elements may have used any of our builds. Put on one zero, their energies agreed within 0.13 meV per atom in nine of ten, but about one magnetic run in fifty ended in another state."}, "notes": ["The moments are spins alone, and a site's is that within a sphere whose radius is about 0.4 of its atom's shortest bond.", "A label such as Zr2 counts that element's sites, in the structure's order.", "The values with spin–orbit coupling rest on a further run, with no atom moved and the spins started along c. All the others leave it out.", "r²SCAN puts the magnetic metals Cr, Fe and Co too low in energy beside many of their compounds, so one that has been made can seem unstable, most of all where that element is among its competing phases.", "Plain r²SCAN's moments in the antiferromagnetic metals that we tested were about right where the measured ones are large, but 1 to 2 μB too high where those are about 2 μB or less. Plain r²SCAN also gives moments, small or large, to many metals that have no magnetic order."], "caution": "Some of these results are doubtful; see the notes after them.", "values": {"magnetic_order": "antiferromagnetic", "kind_of_order_is_decided_in_this_method": true, "net_moment_μB_per_formula_unit": 0.0, "site_moments_μB": {"Zr2": [0.08, -0.08], "Zr3": [0.13, -0.13], "Co": [1.42, -1.42]}, "with_spin_orbit": {"sizes_of_spin_moments_μB": {"Co": 1.42}}, "without_it_on_the_same_k_points": {"sizes_of_spin_moments_μB": {"Co": 1.42}}, "list_of_orders": [{"order": "the ground state's order (spins opposed in none of the Co–Co pairs at 4.12 Å, all at 6.30 Å and all at 6.44 Å)", "energy_meV_per_magnetic_atom": -10.7}, {"order": "spins opposed in all of the Co–Co pairs at 4.12 Å, all at 6.30 Å and none at 6.44 Å", "energy_meV_per_magnetic_atom": -6.3}, {"order": "spins opposed in all of the Co–Co pairs at 4.12 Å, none at 6.30 Å and all at 6.44 Å", "energy_meV_per_magnetic_atom": -0.4}, {"order": "parallel spins", "energy_meV_per_magnetic_atom": 0}]}, "structure": {"cell": {"a": 11.431, "b": 4.266, "c": 10.291}, "sites": [["Zr", "4c", 0.0485, 0.25, 0.1438], ["Zr", "4c", 0.2356, 0.25, 0.8051], ["Zr", "4c", 0.348, 0.25, 0.0813], ["Co", "4c", 0.1215, 0.25, 0.3944], ["Sn", "4c", 0.3255, 0.25, 0.5079], ["Sn", "4c", 0.4981, 0.25, 0.8351]], "relaxed_in": "r²SCAN", "starting_structure": "a guess, made by putting other elements into a known structure and scaling its cell"}, "ground_state": {"method": "r²SCAN", "program": "dft", "energy_above_hull_meV_per_atom": 99}, "notes_on_the_results": {"notes": ["By their coarse meshes of k-points, the list's energies can be several meV off.", "The crystal's relaxation moved far from the starting structure.", "Spins are parallel out to 4.27 Å, and opposed in all of the Co–Co pairs at 6.30 Å and in all at 6.44 Å. The spins form (100) layers 2.8 to 2.9 Å apart, two up and two down.", "This is the lowest state found from 17 collinear starts. The list's distances and energies, per Co, are from rougher runs with fewer k-points, on one structure close to the final one. With the two compared states relaxed and with the full k-points, this state lies 5.0 meV per Co below parallel spins. The list leaves out further states, from +2.8 up."]}}